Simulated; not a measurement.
{"formula": "V4O7", "space_group": "P-1", "property": "vacancy", "of": {"defect": "V vacancy", "site": ["V", "2i", 0.193, 0.0972, 0.2565], "charge": 0}, "method": {"name": "r²SCAN+U (U = 1 eV on V) supercell, relaxed in a fixed cell", "program": "dft"}, "notes": ["Those differ slightly, which adds to the error of any difference between the runs, and can by itself fail a check.", "It is in a ferromagnetic supercell of 110 atoms that repeats every 10.2 Å.", "With a U, the energy of elemental V has a shift that is fitted to measured formation enthalpies.", "In the compound the chemical potential of V is at most its element's, and wherever it is lower, the vacancy costs less by as much.", "Only the neutral defect was calculated, though in a crystal with a gap a charged one may cost less.", "An element's sites are numbered in the order in which the structure lists them.", "The remaining notes are on the crystal's structure and ground state.", "In our tests on oxides, the gap in r²SCAN with a U missed measured ones by 0.5 eV on average, and was about as often too wide as too narrow.", "r²SCAN+U can choose the wrong magnetic order, or give one to a crystal that really has none."], "caution": "The crystal's structure or ground state is in some doubt; see the notes after the results.", "values": {"formation_energy_with_its_atom_put_in_its_element_eV": 4.15, "element_as": "V's fitted energy", "change_of_net_moment_muB": -5.0}, "structure": {"cell": {"a": 5.553, "b": 6.854, "c": 6.966, "alpha": 63.31, "beta": 71.54, "gamma": 76.48}, "sites": [["V", "2i", 0.193, 0.0972, 0.2565], ["V", "2i", 0.1868, 0.102, 0.7542], ["V", "2i", 0.2754, 0.632, 0.5925], ["V", "2i", 0.2776, 0.6259, 0.0894], ["O", "2i", 0.03, 0.1689, 0.0155], ["O", "2i", 0.0851, 0.4001, 0.2513], ["O", "2i", 0.1655, 0.7725, 0.3021], ["O", "2i", 0.201, 0.944, 0.5726], ["O", "2i", 0.3576, 0.3294, 0.593], ["O", "2i", 0.4041, 0.525, 0.8496], ["O", "2i", 0.4528, 0.8902, 0.8709]], "relaxed_in": "r²SCAN+U (U = 1 eV on V)", "starting_structure": "a measured one from the Crystallography Open Database"}, "ground_state": {"method": "r²SCAN+U", "program": "dft", "energy_above_hull_meV_per_atom": 0, "magnetic_order": "ferromagnetic"}, "notes_on_the_results": {"notes": ["Of the sites that DFT relaxed, the cheapest is V1.", "Relaxing moves the nearest atoms: 6 O by 0.15 Å outwards on average.", "The crystal's gap in r²SCAN+U is 0.28 eV, and the vacancy leaves no level deep in it, and no free electrons or holes.", "If V's charge in the crystal is +3, as was assumed, its vacancy leaves three holes. A U can hold them on single atoms, so relaxations were started with them on chosen atoms, and with none chosen. In the lowest, they go mainly to 1 V at 3.0 Å, 1 V at 3.2 Å, 1 V at 3.4 Å and 1 V at 5.6 Å from the empty site. The moment within those atoms' spheres is 0.2 to 0.9 μB, against 0.9 to 1.4 in the crystal. Of the three starts, two ended in that state. The start with none chosen ended with them on 1 V at 3.2 Å, 1 V at 3.4 Å and 1 V at 5.6 Å, at about the same energy. No start put a lone hole on a single anion. Other placements may be lower.", "A learned potential (PET-OMat) gave DFT its first guesses. It also pushed the atoms around this vacancy to look for other minima, and the lowest that it reached in that way led DFT to the form that counts. Such a search can miss a still lower one. Three further starting structures for DFT, on one of the sites, had a new bond or two between the vacancy's anions. Those gave no clearly lower form. Also relaxed: V1 from a starting structure with bonded anions, 0.12 eV higher (its largest move is O's 0.24 Å); V1 from its first guess, 0.16 eV higher, or less, since a start of its electrons didn't finish (its largest move is O's 0.22 Å); V2, 0.22 eV higher (its largest move is O's 0.25 Å); V4, 0.47 eV higher; V3, 0.51 eV higher; V1 from a starting structure with bonded anions, 4.33 eV higher; V1 from a starting structure with bonded anions, 4.59 eV higher.", "The remaining notes are on the crystal's structure and ground state.", "Learned potentials relaxed some other structures of this formula and put them higher, and DFT didn't calculate them, so one may still be lower."]}, "run_times": {"this_property": ["The learned potential PET-OMat, relaxations of a supercell with a vacancy (109 atoms, 4 defect positions): 3.3 min on 16 vCPUs (Intel Xeon).", "r²SCAN+U relaxation in a fixed cell, 27 runs (12 k-points, spin-polarised): from 7.0 min (109 atoms, 8 steps) to 30 min (109 atoms, 17 steps) on 16 vCPUs (AMD EPYC), summing to 7.3 h.", "r²SCAN+U single point, 2 runs (22 atoms, spin-polarised): 22 s (60 k-points) and 76 s (240 k-points) on 4 vCPUs.", "r²SCAN+U single point, 2 runs (109 atoms, 48 k-points, spin-polarised): 7.8 to 9.9 min each on 16 vCPUs (AMD EPYC).", "r²SCAN+U single point (110 atoms, 48 k-points, spin-polarised): 9.2 min on 32 vCPUs (AMD EPYC).", "r²SCAN+U relaxation in a fixed cell (109 atoms, 12 k-points, spin-polarised, 9 steps): 98 min on 16 vCPUs (AMD EPYC).", "r²SCAN+U relaxation in a fixed cell, with its SCF unconverged (109 atoms, 12 k-points, spin-polarised): 35 min on 16 vCPUs (AMD EPYC).", "Together these used 163 vCPU-hours.", "Its runs, timed or not, include those on the perfect crystal, but not any shared ones behind its element's energy."]}}